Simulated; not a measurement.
{"formula": "La2ZrN2Te2", "space_group": "I4/mmm", "property": "Bader charges", "method": {"name": "r²SCAN, with Bader's analysis of the density", "program": "our DFT code", "known_error": "In our tests on over 100 crystals, our DFT code's and VASP's mean charges of an element differed by 0.01 e in the median, and by about 0.3 e at most, in perchlorates, where our DFT code's match a calculation with all the electrons."}, "notes": ["A Bader charge is not an oxidation state: in a salt it's usually smaller, and in an alloy it also counts how the atoms share the space.", "Our own script averages the atoms' charges, and gives any maximum of the density on a bond between two like atoms of a non-metal or metalloid to those atoms.", "The values leave out spin–orbit coupling.", "The remaining notes are on the crystal's structure and ground state.", "With spin–orbit coupling a gap in r²SCAN is usually too narrow, so it needn't be nearer the real one than the gap without."], "caution": "The crystal's structure or ground state is in some doubt; see the notes after the results.", "values": {"mean_charges_e": {"La": 1.81, "Zr": 2.2, "N": -1.78, "Te": -1.14}, "mean_basin_volumes_Å3": {"La": 20.8, "Zr": 11.6, "N": 14.7, "Te": 39.1}}, "structure": {"cell": {"a": 4.347, "c": 17.021}, "sites": [["La", "4e", 0, 0, 0.3983], ["Zr", "2a", 0, 0, 0], ["N", "4c", 0, 0.5, 0], ["Te", "4e", 0, 0, 0.1768]], "relaxed_in": "r²SCAN", "starting_structure": "a calculated one from the Alexandria database"}, "ground_state": {"method": "r²SCAN", "program": "our DFT code", "energy_above_hull_meV_per_atom": 75, "magnetic_order": "none"}, "notes_on_the_results": {"notes": ["The remaining notes are on the crystal's structure and ground state.", "Without spin–orbit coupling, a narrow gap in r²SCAN of a compound of Sb, Te, Hg or Tl can be too wide as well as too narrow."]}, "run_times": {"this_property": ["Our DFT code, r²SCAN single point with Bader charges (7 atoms, 243 k-points): 8 s on 4 vCPUs (AMD EPYC)."]}}